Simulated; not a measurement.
{"formula": "SrAl2S4", "space_group": "Fddd", "property": "point defect", "of": {"defect": "S vacancy", "site": ["S", "32h", 0.0009, 0.2503, 0.6693]}, "method": {"name": "DD-RSH-CAM supercell at one k-point, with the atoms held where r²SCAN left them after a search in PBEsol, and corrected for its size", "program": "VASP 6.6.1, with our DFT code for the band gap and the permittivities, and pydefect 0.10.1 for the correction", "known_error": "Seven anion vacancies' levels were 0.2 eV from measured ones on average."}, "notes": ["Only the nearest neighbours are listed, so longer bonds may be left out.", "The remaining notes are on the crystal's structure and ground state.", "The gap in r²SCAN is typically 20 to 30% too narrow, by our tests."], "caution": "Some of these results are doubtful; see the notes after them.", "values": {"host_band_gap_eV": 5.72, "stable_charges": [2, 0, -1, -2], "further_charges_may_be_stable": true, "transition_levels": [{"charges": "+2/0", "above_valence_band_eV": 2.76, "below_conduction_band_eV": 2.96}, {"charges": "0/-1", "above_valence_band_eV": 4.78, "below_conduction_band_eV": 0.94}, {"charges": "-1/-2", "above_valence_band_eV": 5.0, "below_conduction_band_eV": 0.72}]}, "structure": {"origin_choice": 2, "cell": {"a": 12.174, "b": 20.55, "c": 21.04}, "sites": [["Sr", "8a", 0.125, 0.125, 0.125], ["Sr", "8b", 0.125, 0.125, 0.625], ["Sr", "16g", 0.125, 0.125, 0.3736], ["Al", "32h", 0.084, 0.303, 0.2499], ["Al", "32h", 0.1219, 0.2627, 0.7504], ["S", "32h", 0.0007, 0, 0.9189], ["S", "32h", 0.0009, 0.2503, 0.6693], ["S", "32h", 0.0097, 0.3459, 0.4992], ["S", "32h", 0.014, 0.0747, 0.7507]], "relaxed_in": "r²SCAN", "starting_structure": "a calculated one from the Materials Project"}, "ground_state": {"method": "r²SCAN", "program": "our DFT code", "energy_above_hull_meV_per_atom": 0, "magnetic_order": "none"}, "notes_on_the_results": {"notes": ["Charges from +2 to −4 were calculated, in a supercell of 56 atoms whose images lie 11.9 Å apart. There, at one mean-value k-point, away from Γ, VASP relaxed 22 defect structures with PBEsol, and then, with r²SCAN, the best at each charge that the defect held. A relaxation stops, often at its first step in the second functional, once it is predicted to gain under 4 meV more in the first or 8 meV in the second, and that gain is counted. One that runs out of steps may have up to 50 meV left. The size correction (after Kumagai and Oba) uses a static permittivity of 7.4 to 8.2 by axis. Of three sites it is on the one that is lowest at a charge of +2, by 0.24 and 0.38 eV in PBEsol. Its other charges were started only there, and on another site its levels may differ. Of the four sites that S has, only three were calculated.", "VASP then ran DD-RSH-CAM on six of the defect's structures and on the perfect cell, with the atoms held. Those are the states that were stable in r²SCAN or might become so, and the hybrid hasn't tested any other charge. The valence-band top is the perfect cell's highest level, moved by r²SCAN's step from its k-point to the true top, and the gap of 5.7 eV is DD-RSH-CAM's by our DFT code. DD-RSH-CAM's share of exact exchange falls from 100% at short range to 24% at long range, which is the inverse of the crystal's electronic permittivity, and is half way between at 0.4 Å.", "As the Fermi level rises through the gap, the defect's charge seems to go from +2 to 0, then −1, then −2. (+2/0) lies 2.76 eV above the valence-band top and 2.96 eV below the conduction-band bottom. It takes more than one electron at once (negative U), and there the charge +1 lies 0.26 eV higher. (0/−1) lies 4.78 eV above the valence-band top and 0.94 eV below the conduction-band bottom. (−1/−2) lies 5.00 eV above the valence-band top and 0.72 eV below the conduction-band bottom.", "Counting from the valence-band top, the study from r²SCAN's energies, in HSE06's gap of 4.8 eV, has (+2/0) at 2.19 eV; (0/−1) at 4.20 eV; (−1/−2) at 4.54 eV. That puts (+2/0) 2.63 eV, (0/−1) 0.61 eV and (−1/−2) 0.28 eV below HSE06's conduction-band bottom.", "At a charge of +2, one Al atom nearby moves 1.2 Å away from the site, and then has 4 S at 2.18 to 2.50 Å, while one other Al atom moves 1.2 Å away from the site. At a charge of 0, its 2 nearest Al (at first 2.27 Å away) move about 0.15 Å inwards. At a charge of −1, with one unpaired electron and 62% of the atoms' spin on two Al, its 2 nearest Al (at first 2.27 Å away) move about 0.35 Å inwards. At a charge of −2, its 2 nearest Al (at first 2.27 Å away) move about 0.45 Å inwards.", "The study in r²SCAN has these doubts, which the hybrid hasn't tested. With the Fermi level at the conduction-band bottom, Al on S's site and a distant vacancy of Al together cost 0.8 eV less, so there this vacancy may turn into such a pair. A separate search, for the crystal's doping limits, found this defect lower, with a formation energy at the valence-band top of 5.74 eV at a charge of −1 and 10.32 eV at −2, though perhaps on another site. So a stable charge or a level may be missing or wrong here.", "The charge −1 is stable by only 0.11 eV, which is within this method's error, so it may not be stable at all."]}, "run_times": {"this_property": ["Our DFT code, r²SCAN DFPT permittivity and Born charges with their ground state (56 atoms, 2×2×2 k-mesh, further k-points of its own for the field's response): 71 s on 16 vCPUs (AMD EPYC).", "Our DFT code, RPA@r²SCAN dielectric matrix at one q-point with its ground state (56 atoms, 1 k-point, 5,489 empty bands, 100 eV screening cutoff): 5.8 min on 16 vCPUs (AMD EPYC).", "Our DFT code, DD-RSH-CAM single point (56 atoms, 4 k-points): 3.7 min on 32 vCPUs (AMD EPYC).", "Our DFT code, DD-RSH-CAM's screened stand-in single point with band energies (56 atoms, 4 k-points, bands at 1 k-point): 6.2 min on 32 vCPUs (AMD EPYC).", "Our DFT code, r²SCAN single point (56 atoms, 2×2×2 k-mesh): 31 s on 4 vCPUs (AMD EPYC).", "Our DFT code, HSE06 single point with band energies (56 atoms, 4 k-points, bands at 1 k-point): 3.6 min on 32 vCPUs (AMD EPYC).", "Our DFT code, r²SCAN single point with band energies (56 atoms, 3×3×3 k-mesh, bands at 4 k-points): 23 s on 16 vCPUs (AMD EPYC).", "Our DFT code, r²SCAN DFPT Γ-point phonons, permittivity and Born charges with their ground state (56 atoms, 2×2×2 k-mesh, further k-points of its own for the field's response): 3.5 min on 16 vCPUs (AMD EPYC).", "pydefect, finite-size charge corrections, 29 runs: 1 to 3 s each on 4 vCPUs, summing to 64 s.", "Its runs, timed or not, include those on the perfect crystal, and the semilocal search for the defect's structures."]}}